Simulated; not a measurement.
{"formula": "Hf5In3", "space_group": "P4/mmm", "property": "orbital make-up of the electronic states", "method": {"name": "r²SCAN, with Löwdin's projections of the states", "program": "our DFT code", "known_error": "In our tests on 61 crystals, our DFT code and VASP agreed within 0.05 eV on a centre and 1 point on a share nine times in ten, but another choice of orbitals often changes a share by 10 to 60% of itself, and typically moves a centre by 0.1 eV, or by 0.3 for an early metal's d and 0.7 for a metal's p."}, "notes": ["Our DFT code projects the states on free atoms' orbitals, made orthogonal by Löwdin's method, and our own script averages over energy, so counts and shares are approximate.", "A shell's centre is the mean energy of the middle 80% of its filled states, over all its element's atoms, and its marks are the means around their 10% and 90% points. Its count includes its share of the bonds, so a formally empty shell has one too.", "Energies are from the Fermi level, and states are counted down to −17 eV. A shell may have gaps between its marks, so its centre is a mean and needn't be a level. Weight in a distant band can pull a mark far out, and the centre too.", "Densities of states are of both spins, and are converged to about 5%, except beside narrow peaks and in dips. Those at the Fermi level are averaged over about 0.1 eV, so beside a steep edge they take in its tail.", "The rest of the states lies in shells that aren't named, such as most elements' outer s, or in no orbital, as between the atoms. Most metals' empty p shells aren't projected on, so their neighbours' counts and shares take in part of that weight.", "These states are calculated without spin–orbit coupling, which would split Hf 5d and In 5p."], "caution": "The crystal's structure or ground state is in some doubt; see the notes after the results.", "structure": {"cell": {"a": 3.114, "c": 18.023}, "sites": [["Hf", "1a", 0, 0, 0], ["Hf", "2g", 0, 0, 0.2503], ["Hf", "2h", 0.5, 0.5, 0.3701], ["In", "1b", 0, 0, 0.5], ["In", "2h", 0.5, 0.5, 0.1218]], "relaxed_in": "r²SCAN", "starting_structure": "a calculated one from the Alexandria database"}, "values": {"filled_shells": {"Hf 5d": {"electrons_per_atom": 3.0, "centre_eV": -1.81, "lower_mark_eV": -4.3, "upper_mark_eV": -0.4}, "In 5s": {"electrons_per_atom": 1.0, "centre_eV": -6.27, "lower_mark_eV": -8.8, "upper_mark_eV": -2.9}, "In 5p": {"electrons_per_atom": 2.3, "centre_eV": -3.06, "lower_mark_eV": -7.0, "upper_mark_eV": -0.7}}, "states_at_the_fermi_level_per_eV_per_atom": 0.77, "mean_states_per_eV_per_atom_in_ranges_from_the_fermi_level": {"−1.5 to 0 eV": 0.75, "−0.3 to 0 eV": 0.77, "0 to 0.3 eV": 0.77, "0 to 1.5 eV": 0.67}, "shares_at_the_fermi_level_percent": {"Hf 5d": 77, "In 5p": 16, "In 5s": 2, "the rest": 5}, "states_at_the_fermi_level_per_eV_per_atom_of_its_element": {"Hf 5d": 0.95, "In 5s": 0.033, "In 5p": 0.34}}, "ground_state": {"method": "r²SCAN", "program": "our DFT code", "energy_above_hull_meV_per_atom": 0, "magnetic_order": "none"}, "notes_on_the_results": {"notes": ["Within 1.5 eV of the Fermi level the density of states, per eV and atom and averaged over about 0.1 eV, is highest (1.01) at −1.35 eV. Within 1.5 eV of the Fermi level it is lowest (0.39) at +0.65 eV.", "The remaining notes are on the crystal's structure and ground state.", "Learned potentials relaxed some other structures of this formula and put them higher, and DFT didn't calculate them, so one may still be lower."]}, "run_times": {"this_property": ["Our DFT code, r²SCAN single point with density of states (8 atoms, 363 k-points, 1,764-point k-mesh for the density of states): 16 s on 16 vCPUs (AMD EPYC)."]}}